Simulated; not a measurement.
{"material": "monolayer ZrSe₃ on ZrTe₂", "family": "contacts to monolayer semiconductors", "design": {"channel": "ZrSe3", "contact": "ZrTe2", "face": null}, "system": "monolayer ZrSe₃ on ZrTe₂", "channel": "ZrSe₃", "contact": "ZrTe₂", "contact_structure": "1T", "contact_face": "(0001)", "method": "One unstrained sheet on a slab of the contact, relaxed in r²SCAN+rVV10 by our DFT code, with 0.1 eV of Gaussian smearing, from a structure that the learned potential PET-MAD had chosen and relaxed. The free sheet's HSE06 band edges, with spin–orbit shifts from r²SCAN in VASP, are placed by the electrostatic potential at the sheet's innermost atoms. The values are the cells' weighted mean.", "check_against_measurements": {"summary": "Against published spectra of 18 monolayers on clean conductors (such as those of Bruix et al.), hole barriers were 0.20 eV off (root mean square, and 0.64 at worst), and the change from one channel to another 0.13 eV off, while three monolayer transistors' electron barriers (Xing et al. and Liu et al.) were 0.16 to 0.63 eV under the calculated ones. The change from one contact to another is much less sure: in those spectra it was 0.23 eV off, no better than predicting no change (0.20), and in devices, mostly of thicker flakes that were calculated as one sheet, it was 0.34 eV off against 0.42, a gain that rests on one laboratory's series, with only 5 of 14 large calculated changes measured at half their size or more. One more measured contact gave no result, as its relaxation didn't settle. A later comparison, with one spectrum each of MoSSe, WSSe, PtTe₂, phosphorene, arsenene and PbI₂ (such as that of Sakano et al.), was worse: their hole barriers were 0.38 eV off (0.73 for phosphorene), and a change of channel 0.41 eV, against 0.73 for predicting none. Beyond those, only the dichalcogenides of Mo and W, PtSe₂, InSe and GaSe were compared. The other properties, the metallic compounds and most of the other contacts weren't.", "properties": {"electron barrier": {"bar": "missed, with an error of 0.23 eV in a change of contact in spectra, against 0.20 for predicting no change, though it met the bar in devices and, over all the spectra, for a change of channel", "least_change_taken_as_resolved": "0.45 eV"}, "hole barrier": {"bar": "missed, with an error of 0.23 eV in a change of contact in spectra, against 0.20 for predicting no change, though it met the bar in devices and, over all the spectra, for a change of channel", "least_change_taken_as_resolved": "0.45 eV"}}, "failed": {"a barrier's change between two contacts, against spectra": "an error in a change of 0.23 eV, against a bar of 0.40 and 0.20 for predicting no change, though it beat that against devices"}}, "limits": "This is an ideal, clean and static contact to an undoped sheet, unlike a metal that is evaporated straight onto one. The free sheet's edges are moved rigidly, which leaves out the contact's screening of the gap and the mixing of their states. Barriers read from transistors can be far lower. Only pure Fe, Co and Ni have spin, and no charge density wave is looked for, though a contact's free top layer can relax into one. The sheet can shift one thin slab's work function by up to about 0.3 eV.", "definitions": "The electron barrier is the sheet's conduction edge less the Fermi level, and the hole barrier the Fermi level less its valence edge. The spacing is between the two facing planes of atoms. The work of separation parts the two without letting either relax.", "free_sheet": {"structure": "ZrSe₃ type", "lattice_A": [3.761, 5.448], "ionisation_energy_eV": 5.752, "electron_affinity_eV": 4.528}, "values": {"electron_barrier_eV": 0.45, "hole_barrier_eV": 0.774, "work_function_of_slab_underside_eV": 5.02, "vacuum_level_change_on_adding_sheet_eV": -0.035, "rigid_work_of_separation_J_per_m2": 0.261, "spacing_between_outer_planes_A": 3.568}, "cells": [{"contact_thickness": "2 layers", "contact_strains": [0.0304, -0.0389], "area_A2": 204.91, "weight": 0.876, "values": {"electron_barrier_eV": 0.444, "hole_barrier_eV": 0.78, "work_function_of_slab_underside_eV": 5.012, "vacuum_level_change_on_adding_sheet_eV": -0.033, "rigid_work_of_separation_J_per_m2": 0.262, "spacing_between_outer_planes_A": 3.569}, "largest_force_eV_per_A": 0.014, "structure_from_learned_potential": {"cell_A": [[3.761, 10.897, 0.0], [-15.044, 10.897, 0.0], [0.0, 0.0, 34.411]], "symbols": ["Zr", "Zr", "Se", "Se", "Se", "Se", "Se", "Se", "Zr", "Zr", "Se", "Se", "Se", "Se", "Se", "Se", "Zr", "Zr", "Se", "Se", "Se", "Se", "Se", "Se", "Zr", "Zr", "Se", "Se", "Se", "Se", "Se", "Se", "Zr", "Zr", "Se", "Se", "Se", "Se", "Se", "Se", "Zr", "Zr", "Se", "Se", "Se", "Se", "Se", "Se", "Zr", "Zr", "Se", "Se", "Se", "Se", "Se", "Se", "Zr", "Zr", "Se", "Se", "Se", "Se", "Se", "Se", "Zr", "Zr", "Se", "Se", "Se", "Se", "Se", "Se", "Zr", "Zr", "Se", "Se", "Se", "Se", "Se", "Se", "Te", "Te", "Te", "Te", "Te", "Te", "Te", "Te", "Te", "Te", "Te", "Te", "Te", "Te", "Te", "Zr", "Zr", "Zr", "Zr", "Zr", "Zr", "Zr", "Zr", "Zr", "Zr", "Zr", "Zr", "Zr", "Zr", "Zr", "Te", "Te", "Te", "Te", "Te", "Te", "Te", "Te", "Te", "Te", "Te", "Te", "Te", "Te", "Te", "Te", "Te", "Te", "Te", "Te", "Te", "Te", "Te", "Te", "Te", "Te", "Te", "Te", "Te", "Te", "Zr", "Zr", "Zr", "Zr", "Zr", "Zr", "Zr", "Zr", "Zr", "Zr", "Zr", "Zr", "Zr", "Zr", "Zr", "Te", "Te", "Te", "Te", "Te", "Te", "Te", "Te", "Te", "Te", "Te", "Te", "Te", "Te", "Te"], "positions_A": [[-19.97, 25.459, 25.76], [-18.083, 28.199, 22.802], [-19.927, 27.009, 21.183], [-18.09, 26.62, 27.41], [-19.997, 29.353, 21.16], [-18.089, 29.737, 27.382], [-19.963, 28.187, 24.78], [-18.091, 30.92, 23.763], [-19.971, 30.914, 25.756], [-18.101, 33.644, 22.766], [-19.963, 32.473, 21.105], [-18.093, 32.08, 27.4], [-20.004, 34.816, 21.126], [-18.092, 35.169, 27.377], [-19.976, 33.633, 24.747], [-18.088, 36.36, 23.766], [-16.212, 20.016, 25.758], [-14.339, 22.743, 22.785], [-16.233, 21.567, 21.153], [-14.336, 21.177, 27.409], [-16.205, 23.911, 21.127], [-14.325, 24.277, 27.384], [-16.216, 22.74, 24.761], [-14.328, 25.465, 23.772], [-16.207, 25.46, 25.763], [-14.323, 28.195, 22.794], [-16.189, 27.002, 21.192], [-14.326, 26.62, 27.41], [-16.215, 29.347, 21.13], [-14.331, 29.735, 27.382], [-16.201, 28.19, 24.775], [-14.328, 30.92, 23.766], [-16.211, 30.914, 25.753], [-14.339, 33.65, 22.777], [-16.211, 32.466, 21.144], [-14.336, 32.078, 27.402], [-16.228, 34.809, 21.109], [-14.329, 35.174, 27.384], [-16.217, 33.638, 24.752], [-14.326, 36.365, 23.773], [-12.451, 20.014, 25.763], [-10.578, 22.73, 22.777], [-12.481, 21.572, 21.127], [-10.572, 21.176, 27.411], [-12.446, 23.916, 21.152], [-10.564, 24.272, 27.375], [-12.452, 22.735, 24.761], [-10.568, 25.458, 23.765], [-12.446, 25.459, 25.758], [-10.565, 28.178, 22.793], [-12.442, 27.016, 21.146], [-10.565, 26.615, 27.407], [-12.436, 29.362, 21.162], [-10.571, 29.73, 27.384], [-12.443, 28.185, 24.771], [-10.568, 30.913, 23.773], [-8.687, 14.56, 25.754], [-6.802, 17.289, 22.806], [-8.641, 16.144, 21.124], [-6.809, 15.719, 27.409], [-8.708, 18.486, 21.217], [-6.805, 18.836, 27.384], [-8.684, 17.284, 24.779], [-6.807, 20.018, 23.769], [-8.688, 20.015, 25.761], [-6.817, 22.734, 22.766], [-8.7, 21.579, 21.096], [-6.809, 21.18, 27.406], [-8.707, 23.922, 21.156], [-6.806, 24.269, 27.371], [-8.69, 22.732, 24.752], [-6.805, 25.458, 23.761], [-8.686, 25.457, 25.752], [-6.805, 28.173, 22.8], [-8.666, 27.037, 21.106], [-6.807, 26.612, 27.407], [-8.686, 29.38, 21.211], [-6.807, 29.729, 27.385], [-8.685, 28.179, 24.774], [-6.809, 30.91, 23.774], [0.116, -0.084, 17.508], [-13.698, 14.462, 17.529], [-2.664, 2.838, 17.526], [-12.432, 18.084, 17.478], [-1.402, 6.461, 17.474], [-5.417, 5.735, 17.484], [-0.135, 10.079, 17.505], [-4.148, 9.354, 17.501], [-8.158, 8.639, 17.498], [-2.911, 12.996, 17.522], [-6.914, 12.266, 17.522], [-10.92, 11.543, 17.518], [-5.671, 15.902, 17.503], [-9.685, 15.178, 17.518], [-8.414, 18.812, 17.491], [-0.437, 2.122, 15.753], [0.82, 5.747, 15.718], [-3.195, 5.02, 15.721], [2.085, 9.389, 15.721], [-1.933, 8.662, 15.715], [-5.946, 7.933, 15.718], [-0.684, 12.288, 15.749], [-4.698, 11.56, 15.74], [-8.706, 10.84, 15.735], [-3.447, 15.186, 15.734], [-7.463, 14.46, 15.743], [-11.476, 13.741, 15.749], [-6.193, 18.098, 15.728], [-10.206, 17.37, 15.726], [-12.71, 10.117, 15.729], [1.54, 11.604, 13.958], [-0.965, 4.316, 13.947], [-1.222, 14.487, 13.951], [0.296, 7.962, 13.94], [-3.721, 7.231, 13.938], [-7.735, 6.5, 13.946], [-2.47, 10.877, 13.952], [-6.481, 10.147, 13.948], [-10.487, 9.416, 13.949], [-5.236, 13.767, 13.956], [-9.247, 13.048, 13.958], [-13.256, 12.327, 13.959], [-7.982, 16.669, 13.951], [-11.992, 15.94, 13.948], [-10.734, 19.586, 13.946], [0.0, 0.0, 10.566], [-13.791, 14.529, 10.566], [-2.758, 2.906, 10.566], [-12.537, 18.161, 10.566], [-1.504, 6.538, 10.566], [-5.516, 5.812, 10.566], [-0.251, 10.17, 10.566], [-4.262, 9.444, 10.566], [-8.274, 8.717, 10.566], [-3.009, 13.076, 10.566], [-7.021, 12.349, 10.566], [-11.032, 11.623, 10.566], [-5.767, 15.982, 10.566], [-9.779, 15.255, 10.566], [-8.525, 18.887, 10.566], [-0.501, 2.179, 8.785], [0.752, 5.812, 8.785], [-3.26, 5.085, 8.785], [2.006, 9.444, 8.785], [-2.006, 8.717, 8.785], [-6.018, 7.991, 8.785], [-0.752, 12.349, 8.785], [-4.764, 11.623, 8.785], [-8.776, 10.896, 8.785], [-3.51, 15.255, 8.785], [-7.522, 14.529, 8.785], [-11.534, 13.802, 8.785], [-6.268, 18.161, 8.785], [-10.28, 17.434, 8.785], [-12.788, 10.17, 8.785], [1.504, 11.623, 7.0], [-1.003, 4.359, 7.0], [-1.254, 14.529, 7.0], [0.251, 7.991, 7.0], [-3.761, 7.264, 7.0], [-7.773, 6.538, 7.0], [-2.507, 10.896, 7.0], [-6.519, 10.17, 7.0], [-10.531, 9.444, 7.0], [-5.266, 13.802, 7.0], [-9.277, 13.076, 7.0], [-13.289, 12.349, 7.0], [-8.024, 16.708, 7.0], [-12.035, 15.982, 7.0], [-10.782, 19.614, 7.0]]}, "structure_after_dft": {"cell_A": [[3.761, 10.897, 0.0], [-15.044, 10.897, 0.0], [0.0, 0.0, 34.411]], "symbols": ["Zr", "Zr", "Se", "Se", "Se", "Se", "Se", "Se", "Zr", "Zr", "Se", "Se", "Se", "Se", "Se", "Se", "Zr", "Zr", "Se", "Se", "Se", "Se", "Se", "Se", "Zr", "Zr", "Se", "Se", "Se", "Se", "Se", "Se", "Zr", "Zr", "Se", "Se", "Se", "Se", "Se", "Se", "Zr", "Zr", "Se", "Se", "Se", "Se", "Se", "Se", "Zr", "Zr", "Se", "Se", "Se", "Se", "Se", "Se", "Zr", "Zr", "Se", "Se", "Se", "Se", "Se", "Se", "Zr", "Zr", "Se", "Se", "Se", "Se", "Se", "Se", "Zr", "Zr", "Se", "Se", "Se", "Se", "Se", "Se", "Te", "Te", "Te", "Te", "Te", "Te", "Te", "Te", "Te", "Te", "Te", "Te", "Te", "Te", "Te", "Zr", "Zr", "Zr", "Zr", "Zr", "Zr", "Zr", "Zr", "Zr", "Zr", "Zr", "Zr", "Zr", "Zr", "Zr", "Te", "Te", "Te", "Te", "Te", "Te", "Te", "Te", "Te", "Te", "Te", "Te", "Te", "Te", "Te", "Te", "Te", "Te", "Te", "Te", "Te", "Te", "Te", "Te", "Te", "Te", "Te", "Te", "Te", "Te", "Zr", "Zr", "Zr", "Zr", "Zr", "Zr", "Zr", "Zr", "Zr", "Zr", "Zr", "Zr", "Zr", "Zr", "Zr", "Te", "Te", "Te", "Te", "Te", "Te", "Te", "Te", "Te", "Te", "Te", "Te", "Te", "Te", "Te"], "positions_A": [[-19.971, 25.462, 25.649], [-18.08, 28.198, 22.718], [-19.94, 26.994, 21.131], [-18.088, 26.637, 27.277], [-19.989, 29.343, 21.076], [-18.088, 29.745, 27.276], [-19.962, 28.19, 24.704], [-18.092, 30.918, 23.656], [-19.97, 30.916, 25.646], [-18.1, 33.642, 22.685], [-19.973, 32.461, 21.042], [-18.09, 32.093, 27.272], [-19.989, 34.811, 21.046], [-18.091, 35.182, 27.277], [-19.976, 33.634, 24.672], [-18.092, 36.356, 23.662], [-16.213, 20.018, 25.642], [-14.336, 22.742, 22.696], [-16.245, 21.555, 21.089], [-14.332, 21.192, 27.273], [-16.195, 23.905, 21.036], [-14.327, 24.288, 27.274], [-16.216, 22.743, 24.679], [-14.328, 25.463, 23.661], [-16.207, 25.464, 25.646], [-14.321, 28.194, 22.703], [-16.201, 26.986, 21.133], [-14.324, 26.637, 27.274], [-16.208, 29.335, 21.034], [-14.332, 29.744, 27.274], [-16.199, 28.194, 24.694], [-14.332, 30.917, 23.656], [-16.211, 30.918, 25.641], [-14.338, 33.65, 22.691], [-16.224, 32.452, 21.082], [-14.331, 32.092, 27.271], [-16.22, 34.802, 21.022], [-14.327, 35.185, 27.277], [-16.217, 33.641, 24.675], [-14.33, 36.362, 23.665], [-12.452, 20.015, 25.647], [-10.574, 22.726, 22.691], [-12.486, 21.563, 21.058], [-10.571, 21.191, 27.275], [-12.43, 23.913, 21.067], [-10.568, 24.285, 27.273], [-12.452, 22.737, 24.679], [-10.566, 25.456, 23.655], [-12.446, 25.461, 25.642], [-10.562, 28.176, 22.703], [-12.451, 27.009, 21.073], [-10.565, 26.633, 27.271], [-12.429, 29.36, 21.073], [-10.573, 29.74, 27.277], [-12.444, 28.187, 24.688], [-10.57, 30.91, 23.662], [-8.689, 14.561, 25.646], [-6.8, 17.285, 22.728], [-8.652, 16.136, 21.058], [-6.809, 15.737, 27.276], [-8.697, 18.484, 21.148], [-6.805, 18.845, 27.279], [-8.688, 17.284, 24.703], [-6.806, 20.014, 23.663], [-8.688, 20.016, 25.649], [-6.815, 22.729, 22.684], [-8.704, 21.567, 21.03], [-6.808, 21.194, 27.275], [-8.688, 23.918, 21.072], [-6.809, 24.283, 27.274], [-8.69, 22.734, 24.675], [-6.806, 25.453, 23.655], [-8.687, 25.457, 25.641], [-6.802, 28.168, 22.717], [-8.675, 27.035, 21.028], [-6.809, 26.631, 27.273], [-8.674, 29.383, 21.138], [-6.809, 29.739, 27.28], [-8.689, 28.179, 24.694], [-6.808, 30.907, 23.666], [0.133, -0.101, 17.508], [-13.684, 14.44, 17.52], [-2.649, 2.817, 17.52], [-12.412, 18.058, 17.481], [-1.387, 6.439, 17.476], [-5.401, 5.717, 17.486], [-0.116, 10.061, 17.503], [-4.129, 9.337, 17.498], [-8.141, 8.619, 17.491], [-2.893, 12.976, 17.52], [-6.9, 12.245, 17.522], [-10.905, 11.526, 17.516], [-5.654, 15.884, 17.502], [-9.669, 15.158, 17.513], [-8.392, 18.789, 17.487], [-0.427, 2.12, 15.739], [0.831, 5.747, 15.71], [-3.188, 5.019, 15.712], [2.095, 9.383, 15.716], [-1.921, 8.656, 15.71], [-5.933, 7.929, 15.708], [-0.675, 12.285, 15.737], [-4.686, 11.556, 15.732], [-8.693, 10.838, 15.725], [-3.441, 15.184, 15.726], [-7.453, 14.463, 15.737], [-11.466, 13.738, 15.737], [-6.18, 18.1, 15.712], [-10.196, 17.366, 15.715], [-12.701, 10.108, 15.721], [1.551, 11.587, 13.954], [-0.958, 4.307, 13.944], [-1.214, 14.477, 13.948], [0.306, 7.95, 13.936], [-3.71, 7.22, 13.933], [-7.722, 6.489, 13.939], [-2.459, 10.862, 13.95], [-6.469, 10.136, 13.944], [-10.478, 9.405, 13.943], [-5.227, 13.756, 13.954], [-9.237, 13.035, 13.954], [-13.246, 12.312, 13.954], [-7.972, 16.656, 13.945], [-11.985, 15.932, 13.944], [-10.724, 19.574, 13.942], [0.0, 0.0, 10.743], [-13.791, 14.529, 10.743], [-2.758, 2.906, 10.743], [-12.537, 18.161, 10.743], [-1.504, 6.538, 10.743], [-5.516, 5.812, 10.743], [-0.251, 10.17, 10.743], [-4.262, 9.444, 10.743], [-8.274, 8.717, 10.743], [-3.009, 13.076, 10.743], [-7.021, 12.349, 10.743], [-11.032, 11.623, 10.743], [-5.767, 15.982, 10.743], [-9.779, 15.255, 10.743], [-8.525, 18.887, 10.743], [-0.501, 2.179, 8.964], [0.752, 5.812, 8.964], [-3.26, 5.085, 8.964], [2.006, 9.444, 8.964], [-2.006, 8.717, 8.964], [-6.018, 7.991, 8.964], [-0.752, 12.349, 8.964], [-4.764, 11.623, 8.964], [-8.776, 10.896, 8.964], [-3.51, 15.255, 8.964], [-7.522, 14.529, 8.964], [-11.534, 13.802, 8.964], [-6.268, 18.161, 8.964], [-10.28, 17.434, 8.964], [-12.788, 10.17, 8.964], [1.504, 11.623, 7.177], [-1.003, 4.359, 7.177], [-1.254, 14.529, 7.177], [0.251, 7.991, 7.177], [-3.761, 7.264, 7.177], [-7.773, 6.538, 7.177], [-2.507, 10.896, 7.177], [-6.519, 10.17, 7.177], [-10.531, 9.444, 7.177], [-5.266, 13.802, 7.177], [-9.277, 13.076, 7.177], [-13.289, 12.349, 7.177], [-8.024, 16.708, 7.177], [-12.035, 15.982, 7.177], [-10.782, 19.614, 7.177]]}}, {"contact_thickness": "2 layers", "contact_strains": [0.0319, 0.0282], "area_A2": 204.91, "weight": 0.124, "values": {"electron_barrier_eV": 0.495, "hole_barrier_eV": 0.729, "work_function_of_slab_underside_eV": 5.075, "vacuum_level_change_on_adding_sheet_eV": -0.047, "rigid_work_of_separation_J_per_m2": 0.253, "spacing_between_outer_planes_A": 3.562}, "largest_force_eV_per_A": 0.007, "structure_from_learned_potential": {"cell_A": [[0.0, 10.897, 0.0], [-18.805, 0.0, 0.0], [0.0, 0.0, 34.067]], "symbols": ["Zr", "Zr", "Se", "Se", "Se", "Se", "Se", "Se", "Zr", "Zr", "Se", "Se", "Se", "Se", "Se", "Se", "Zr", "Zr", "Se", "Se", "Se", "Se", "Se", "Se", "Zr", "Zr", "Se", "Se", "Se", "Se", "Se", "Se", "Zr", "Zr", "Se", "Se", "Se", "Se", "Se", "Se", "Zr", "Zr", "Se", "Se", "Se", "Se", "Se", "Se", "Zr", "Zr", "Se", "Se", "Se", "Se", "Se", "Se", "Zr", "Zr", "Se", "Se", "Se", "Se", "Se", "Se", "Zr", "Zr", "Se", "Se", "Se", "Se", "Se", "Se", "Zr", "Zr", "Se", "Se", "Se", "Se", "Se", "Se", "Te", "Te", "Te", "Te", "Te", "Te", "Te", "Te", "Te", "Te", "Te", "Te", "Te", "Te", "Zr", "Zr", "Zr", "Zr", "Zr", "Zr", "Zr", "Zr", "Zr", "Zr", "Zr", "Zr", "Zr", "Zr", "Te", "Te", "Te", "Te", "Te", "Te", "Te", "Te", "Te", "Te", "Te", "Te", "Te", "Te", "Te", "Te", "Te", "Te", "Te", "Te", "Te", "Te", "Te", "Te", "Te", "Te", "Te", "Te", "Zr", "Zr", "Zr", "Zr", "Zr", "Zr", "Zr", "Zr", "Zr", "Zr", "Zr", "Zr", "Zr", "Zr", "Te", "Te", "Te", "Te", "Te", "Te", "Te", "Te", "Te", "Te", "Te", "Te", "Te", "Te"], "positions_A": [[-28.763, 6.61, 25.417], [-26.869, 9.334, 22.448], [-28.719, 8.178, 20.774], [-26.883, 7.771, 27.067], [-28.757, 10.522, 20.834], [-26.879, 10.878, 27.039], [-28.754, 9.33, 24.424], [-26.879, 12.059, 23.425], [-28.76, 12.058, 25.414], [-26.897, 14.774, 22.448], [-28.758, 13.637, 20.752], [-26.884, 13.221, 27.064], [-28.802, 15.979, 20.861], [-26.884, 16.325, 27.042], [-28.772, 14.777, 24.424], [-26.88, 17.507, 23.432], [-25.001, 6.61, 25.42], [-23.109, 9.349, 22.45], [-24.953, 8.156, 20.83], [-23.118, 7.773, 27.065], [-25.01, 10.499, 20.791], [-23.117, 10.883, 27.041], [-24.991, 9.336, 24.429], [-23.12, 12.066, 23.424], [-25.0, 12.06, 25.415], [-23.136, 14.789, 22.441], [-24.988, 13.618, 20.785], [-23.121, 13.226, 27.06], [-25.059, 15.96, 20.82], [-23.12, 16.327, 27.043], [-25.008, 14.782, 24.424], [-23.121, 17.513, 23.43], [-21.239, 6.611, 25.415], [-19.347, 9.351, 22.448], [-21.211, 8.144, 20.858], [-19.358, 7.774, 27.06], [-21.234, 10.487, 20.766], [-19.355, 10.884, 27.039], [-21.229, 9.341, 24.428], [-19.359, 12.068, 23.422], [-21.239, 12.062, 25.413], [-19.376, 14.795, 22.432], [-21.246, 13.6, 20.819], [-19.361, 13.227, 27.058], [-21.287, 15.944, 20.768], [-19.358, 16.327, 27.038], [-21.247, 14.787, 24.417], [-19.36, 17.514, 23.423], [-17.479, 6.61, 25.41], [-15.584, 9.335, 22.442], [-17.474, 8.162, 20.822], [-15.6, 7.771, 27.059], [-17.448, 10.507, 20.798], [-15.594, 10.88, 27.036], [-17.467, 9.338, 24.424], [-15.597, 12.062, 23.422], [-17.478, 12.061, 25.411], [-15.616, 14.782, 22.434], [-17.506, 13.604, 20.806], [-15.602, 13.223, 27.059], [-17.497, 15.947, 20.772], [-15.6, 16.325, 27.034], [-17.489, 14.785, 24.414], [-15.598, 17.509, 23.42], [-13.719, 6.61, 25.411], [-11.824, 9.325, 22.44], [-13.704, 8.185, 20.76], [-11.841, 7.77, 27.064], [-13.69, 10.527, 20.839], [-11.835, 10.876, 27.036], [-13.706, 9.331, 24.42], [-11.834, 12.056, 23.423], [-13.716, 12.059, 25.411], [-11.854, 14.77, 22.443], [-13.74, 13.628, 20.764], [-11.841, 13.219, 27.062], [-13.734, 15.972, 20.837], [-11.841, 16.324, 27.037], [-13.73, 14.778, 24.418], [-11.835, 17.504, 23.425], [-2.678, 7.781, 17.164], [-1.312, 3.906, 17.181], [0.012, 0.011, 17.193], [-6.714, 8.561, 17.157], [-5.344, 4.69, 17.173], [-4.017, 0.794, 17.214], [-10.744, 9.345, 17.159], [-9.378, 5.473, 17.174], [-8.047, 1.565, 17.214], [-14.771, 10.126, 17.174], [-13.413, 6.247, 17.175], [-12.071, 2.341, 17.197], [-17.448, 7.01, 17.171], [-16.093, 3.123, 17.19], [-4.916, 7.01, 15.455], [-3.554, 3.115, 15.483], [-2.232, 10.126, 15.494], [-8.948, 7.792, 15.45], [-7.589, 3.891, 15.488], [-6.253, 0.011, 15.496], [-12.977, 8.571, 15.459], [-11.622, 4.672, 15.486], [-10.279, 0.786, 15.482], [-17.008, 9.343, 15.472], [-15.65, 5.449, 15.475], [-14.311, 1.56, 15.48], [-0.877, 6.228, 15.462], [-18.334, 2.338, 15.482], [-3.118, 5.445, 13.756], [-1.776, 1.56, 13.772], [-0.444, 8.577, 13.764], [-7.153, 6.222, 13.754], [-5.805, 2.339, 13.775], [-4.466, 9.364, 13.768], [-11.188, 7.004, 13.754], [-9.832, 3.121, 13.772], [-8.49, 10.142, 13.763], [-15.219, 7.788, 13.758], [-13.86, 3.896, 13.767], [-12.522, 0.018, 13.761], [-17.89, 4.669, 13.76], [-16.553, 0.788, 13.764], [-2.686, 7.783, 10.422], [-1.343, 3.892, 10.422], [0.0, 0.0, 10.422], [-6.716, 8.562, 10.422], [-5.373, 4.67, 10.422], [-4.03, 0.778, 10.422], [-10.746, 9.34, 10.422], [-9.403, 5.448, 10.422], [-8.059, 1.557, 10.422], [-14.776, 10.118, 10.422], [-13.432, 6.227, 10.422], [-12.089, 2.335, 10.422], [-17.462, 7.005, 10.422], [-16.119, 3.113, 10.422], [-4.925, 7.005, 8.711], [-3.582, 3.113, 8.711], [-2.239, 10.118, 8.711], [-8.955, 7.783, 8.711], [-7.612, 3.892, 8.711], [-6.268, 0.0, 8.711], [-12.985, 8.562, 8.711], [-11.641, 4.67, 8.711], [-10.298, 0.778, 8.711], [-17.014, 9.34, 8.711], [-15.671, 5.448, 8.711], [-14.328, 1.557, 8.711], [-0.896, 6.227, 8.711], [-18.358, 2.335, 8.711], [-3.134, 5.448, 7.0], [-1.791, 1.557, 7.0], [-0.448, 8.562, 7.0], [-7.164, 6.227, 7.0], [-5.821, 2.335, 7.0], [-4.478, 9.34, 7.0], [-11.194, 7.005, 7.0], [-9.85, 3.113, 7.0], [-8.507, 10.118, 7.0], [-15.223, 7.783, 7.0], [-13.88, 3.892, 7.0], [-12.537, 0.0, 7.0], [-17.91, 4.67, 7.0], [-16.567, 0.778, 7.0]]}, "structure_after_dft": {"cell_A": [[0.0, 10.897, 0.0], [-18.805, 0.0, 0.0], [0.0, 0.0, 34.067]], "symbols": ["Zr", "Zr", "Se", "Se", "Se", "Se", "Se", "Se", "Zr", "Zr", "Se", "Se", "Se", "Se", "Se", "Se", "Zr", "Zr", "Se", "Se", "Se", "Se", "Se", "Se", "Zr", "Zr", "Se", "Se", "Se", "Se", "Se", "Se", "Zr", "Zr", "Se", "Se", "Se", "Se", "Se", "Se", "Zr", "Zr", "Se", "Se", "Se", "Se", "Se", "Se", "Zr", "Zr", "Se", "Se", "Se", "Se", "Se", "Se", "Zr", "Zr", "Se", "Se", "Se", "Se", "Se", "Se", "Zr", "Zr", "Se", "Se", "Se", "Se", "Se", "Se", "Zr", "Zr", "Se", "Se", "Se", "Se", "Se", "Se", "Te", "Te", "Te", "Te", "Te", "Te", "Te", "Te", "Te", "Te", "Te", "Te", "Te", "Te", "Zr", "Zr", "Zr", "Zr", "Zr", "Zr", "Zr", "Zr", "Zr", "Zr", "Zr", "Zr", "Zr", "Zr", "Te", "Te", "Te", "Te", "Te", "Te", "Te", "Te", "Te", "Te", "Te", "Te", "Te", "Te", "Te", "Te", "Te", "Te", "Te", "Te", "Te", "Te", "Te", "Te", "Te", "Te", "Te", "Te", "Zr", "Zr", "Zr", "Zr", "Zr", "Zr", "Zr", "Zr", "Zr", "Zr", "Zr", "Zr", "Zr", "Zr", "Te", "Te", "Te", "Te", "Te", "Te", "Te", "Te", "Te", "Te", "Te", "Te", "Te", "Te"], "positions_A": [[-28.764, 6.609, 25.33], [-26.866, 9.335, 22.386], [-28.734, 8.177, 20.722], [-26.884, 7.785, 26.961], [-28.747, 10.528, 20.779], [-26.879, 10.886, 26.96], [-28.754, 9.331, 24.369], [-26.88, 12.057, 23.342], [-28.761, 12.057, 25.329], [-26.897, 14.77, 22.388], [-28.771, 13.639, 20.696], [-26.883, 13.234, 26.958], [-28.793, 15.986, 20.828], [-26.883, 16.333, 26.962], [-28.772, 14.776, 24.372], [-26.882, 17.506, 23.349], [-25.002, 6.612, 25.332], [-23.106, 9.353, 22.394], [-24.964, 8.15, 20.796], [-23.12, 7.788, 26.96], [-24.998, 10.5, 20.73], [-23.118, 10.893, 26.96], [-24.994, 9.34, 24.375], [-23.122, 12.067, 23.341], [-25.001, 12.063, 25.329], [-23.136, 14.789, 22.377], [-24.999, 13.616, 20.73], [-23.122, 13.241, 26.957], [-25.047, 15.966, 20.773], [-23.12, 16.336, 26.961], [-25.008, 14.784, 24.368], [-23.122, 17.512, 23.348], [-21.24, 6.615, 25.329], [-19.344, 9.353, 22.394], [-21.22, 8.132, 20.839], [-19.356, 7.789, 26.957], [-21.22, 10.479, 20.704], [-19.359, 10.894, 26.958], [-21.23, 9.346, 24.377], [-19.362, 12.068, 23.341], [-21.24, 12.067, 25.327], [-19.377, 14.795, 22.371], [-21.253, 13.591, 20.77], [-19.358, 13.242, 26.955], [-21.273, 15.941, 20.704], [-19.361, 16.337, 26.959], [-21.249, 14.792, 24.361], [-19.359, 17.512, 23.343], [-17.479, 6.613, 25.326], [-15.579, 9.334, 22.386], [-17.48, 8.151, 20.789], [-15.596, 7.785, 26.956], [-17.435, 10.499, 20.74], [-15.6, 10.888, 26.958], [-17.466, 9.34, 24.372], [-15.598, 12.059, 23.342], [-17.479, 12.064, 25.326], [-15.617, 14.78, 22.378], [-17.513, 13.588, 20.772], [-15.597, 13.236, 26.954], [-17.487, 15.936, 20.702], [-15.602, 16.333, 26.958], [-17.493, 14.789, 24.36], [-15.599, 17.506, 23.34], [-13.72, 6.609, 25.327], [-11.819, 9.324, 22.38], [-13.715, 8.184, 20.71], [-11.838, 7.782, 26.959], [-13.679, 10.531, 20.788], [-11.837, 10.883, 26.959], [-13.705, 9.33, 24.368], [-11.835, 12.053, 23.342], [-13.717, 12.058, 25.326], [-11.854, 14.764, 22.388], [-13.752, 13.622, 20.723], [-11.838, 13.231, 26.957], [-13.726, 15.971, 20.789], [-11.841, 16.331, 26.959], [-13.732, 14.778, 24.367], [-11.839, 17.502, 23.344], [-2.686, 7.782, 17.176], [-1.316, 3.9, 17.195], [-0.001, 0.006, 17.201], [-6.722, 8.563, 17.172], [-5.347, 4.678, 17.187], [-4.025, 0.789, 17.216], [-10.754, 9.343, 17.176], [-9.385, 5.463, 17.185], [-8.053, 1.562, 17.22], [-14.782, 10.118, 17.19], [-13.419, 6.24, 17.179], [-12.076, 2.342, 17.211], [-17.454, 7.007, 17.177], [-16.097, 3.127, 17.204], [-4.92, 7.01, 15.464], [-3.561, 3.116, 15.486], [-2.241, 10.13, 15.485], [-8.956, 7.795, 15.46], [-7.595, 3.894, 15.49], [-6.264, 0.015, 15.49], [-12.989, 8.575, 15.463], [-11.628, 4.676, 15.482], [-10.289, 0.79, 15.488], [-17.02, 9.35, 15.474], [-15.656, 5.455, 15.473], [-14.315, 1.564, 15.49], [-0.884, 6.231, 15.47], [-18.339, 2.34, 15.487], [-3.126, 5.443, 13.761], [-1.78, 1.559, 13.771], [-0.452, 8.57, 13.764], [-7.161, 6.221, 13.761], [-5.81, 2.337, 13.774], [-4.477, 9.353, 13.767], [-11.195, 7.003, 13.757], [-9.837, 3.114, 13.772], [-8.502, 10.134, 13.765], [-15.228, 7.788, 13.758], [-13.868, 3.888, 13.767], [-12.531, 0.015, 13.766], [-17.899, 4.665, 13.762], [-16.557, 0.786, 13.769], [-2.686, 7.783, 10.554], [-1.343, 3.892, 10.554], [0.0, 0.0, 10.554], [-6.716, 8.562, 10.554], [-5.373, 4.67, 10.554], [-4.03, 0.778, 10.554], [-10.746, 9.34, 10.554], [-9.403, 5.448, 10.554], [-8.059, 1.557, 10.554], [-14.776, 10.118, 10.554], [-13.432, 6.227, 10.554], [-12.089, 2.335, 10.554], [-17.462, 7.005, 10.554], [-16.119, 3.113, 10.554], [-4.925, 7.005, 8.84], [-3.582, 3.113, 8.84], [-2.239, 10.118, 8.84], [-8.955, 7.783, 8.84], [-7.612, 3.892, 8.84], [-6.268, 0.0, 8.84], [-12.985, 8.562, 8.84], [-11.641, 4.67, 8.84], [-10.298, 0.778, 8.84], [-17.014, 9.34, 8.84], [-15.671, 5.448, 8.84], [-14.328, 1.557, 8.84], [-0.896, 6.227, 8.84], [-18.358, 2.335, 8.84], [-3.134, 5.448, 7.124], [-1.791, 1.557, 7.124], [-0.448, 8.562, 7.124], [-7.164, 6.227, 7.124], [-5.821, 2.335, 7.124], [-4.478, 9.34, 7.124], [-11.194, 7.005, 7.124], [-9.85, 3.113, 7.124], [-8.507, 10.118, 7.124], [-15.223, 7.783, 7.124], [-13.88, 3.892, 7.124], [-12.537, 0.0, 7.124], [-17.91, 4.67, 7.124], [-16.567, 0.778, 7.124]]}}], "run_times": ["starting structure from the learned potential PET-MAD, 2 runs (164 to 170 atoms): 38 to 40 s each on 16 vCPUs (Intel Xeon).", "r²SCAN+rVV10 relaxation in our DFT code, 2 runs (164 to 170 atoms): 1,961 to 2,333 s each on 60 vCPUs (AMD EPYC).", "r²SCAN+rVV10 single point in our DFT code, 2 runs (164 to 170 atoms): 279 to 342 s each on 60 vCPUs (AMD EPYC).", "r²SCAN+rVV10 single points on the whole and its two parts in our DFT code, 2 runs (164 to 170 atoms): 297 to 406 s each on 60 vCPUs (AMD EPYC)."]}